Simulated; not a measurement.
{"material": "IrSi on ZnSe(001)", "family": "semiconductors under one contact", "design": {"semiconductor": "ZnSe", "face": "(001)", "contact": "IrSi"}, "name": "IrSi on ZnSe(001)", "semiconductor": "ZnSe", "semiconductor_face": "(001)", "contact": "IrSi", "contact_structure": "MnP type", "contact_space_group": "Pnma", "spin": "none, so any magnetic order is left out", "terminating_element": null, "segregated_element": null, "method": "Periodic cells of alternating semiconductor and contact, each with two interfaces and its own orientation of the contact, which takes the strain. The learned potential PET-MAD chose each cell's endings and arrangement. Our DFT code then relaxed all but the semiconductor's middle in r²SCAN (PAW, 480 eV). A barrier joins r²SCAN's Fermi level to the bulk's HSE06 band edges through the electrostatic potential in that middle, with spin–orbit coupling in the valence edge. It and the interface energy are means of the cell's two interfaces. The interface energy is against the bulk semiconductor and the strained contact, whose strain energy is the learned potential's, at the chemical potentials given, which are in the middle of any range that is left free, and against the pure element for any added atoms. That with no reservoir has each cell at the potentials that favour it least, of those that the two crystals allow. A relaxation has settled once its forces are under 0.12 eV/Å and the next step promises under 0.03 eV, or once they are under 0.35 eV/Å and two steps have gained under 0.03 eV.", "check_against_measurements": {"summary": "The calculated electron barriers were compared with 84 published values, for cleanly laid metals and a few silicides on 16 semiconductors, and their difference between two semiconductors under one contact was 0.42 eV off (root mean square), or 0.38 eV without two partly finished cases. Diamond, SiC, GaN and ZnO were then set aside, as their barriers had been 0.6 to 1.2 eV off in separate checks of changing the contact, and on the other eleven it was 0.30 eV off, against 0.58 eV for predicting none, with barriers that were 0.16 eV too low on average, and nearly 0.4 eV on ZnS, ZnTe and CdTe. The difference between two contacts on one III–V crystal was worse than predicting none, and so was that between two nitrides or other such compounds on Si or Ge. On Ge, counting a later comparison, six of the seven contacts that were calculated under 0.35 eV measure 0.49 to 0.60. The ordered alloys, InAs, GaSb, AlSb, AlP, BP, BAs, BeTe, CdSe, the polar faces of CdS, compound contacts on any of these but Si and Ge, hole barriers, interface energies and the effect of changing the face are unchecked.", "properties": {"electron barrier": {"bar": "missed, with an error in a change of 0.42 eV, against a bar of 0.40 and 1.50 for predicting no change, once two partly finished cases are counted", "least_change_taken_as_resolved": "0.45 eV"}}, "failed": {"a barrier's change between two contacts on one III–V crystal": "an error in a change of 0.22 eV, against a bar of 0.40 and 0.17 for predicting no change", "a barrier's change between two nitrides or other such compounds on Si or Ge": "an error in a change of 0.36 eV, against a bar of 0.40 and 0.26 for predicting no change"}}, "notes": ["every interface is clean and at 0 K; the search lets the outer 3 to 4 Å of each crystal mix, which for a reactive metal can take up most or all of the contact, as that may be only 11 Å thick", "the search is short and can miss the lowest arrangement, and the barriers have no image lowering or band bending", "the k-mesh is shifted to leave out the zone's centre, so states at a band's very edge aren't sampled; a negative barrier means that the Fermi level lies in the band, and its size is rough", "VASP supplied the band edges' small steps from the k-mesh to the true extrema, and the spin–orbit shift"], "caution": "Some of these results are doubtful; see the notes after them.", "electron_barrier_eV": 2.02, "hole_barrier_eV": 0.27, "hse06_band_gap_eV": 2.29, "interface_energy_J_per_m2": 1.81, "interface_energy_with_no_reservoir_J_per_m2": 2.52, "values_are": "means over the cells", "cells_without_a_result": 0, "barrier_standard_error_eV": 0.13, "barrier_standard_error_is": "from the difference between a cell's two interfaces", "chemical_potentials_against_the_elements_eV": {"Zn": -0.85, "Se": -0.85, "Ir": -0.73, "Si": -0.73}, "cells": [{"contact_face": "(110)", "contact_strains_percent": [1.1, -1.4], "area_angstrom2": 80.3, "formula": "Ir37Se45Si39Zn38", "electron_barrier_eV": 1.95, "hole_barrier_eV": 0.34, "interface_energy_J_per_m2": 1.68, "rough_electron_barriers_at_the_semiconductors_upper_and_lower_faces_from_the_field_in_its_middle_eV": [2.35, 1.56], "k_mesh": [4, 4, 1], "largest_force_eV_per_angstrom": 0.107, "relaxation_settled": true, "thickest_mixed_layer_angstrom": 0.0, "contact_atoms": 76, "contact_atoms_over_3.6_angstrom_from_the_semiconductors": 54, "structure_from_the_learned_potential": {"lattice_angstrom": [[4.007, 8.015, 0.0], [-8.015, 4.007, 0.0], [-2.534, 1.609, 38.332]], "species": ["Ir", "Ir", "Ir", "Ir", "Si", "Si", "Si", "Si", "Ir", "Ir", "Ir", "Ir", "Si", "Si", "Si", "Si", "Ir", "Zn", "Se", "Se", "Se", "Se", "Se", "Zn", "Zn", "Zn", "Zn", "Se", "Se", "Se", "Se", "Se", "Zn", "Zn", "Zn", "Zn", "Zn", "Se", "Se", "Se", "Se", "Se", "Zn", "Zn", "Zn", "Zn", "Zn", "Se", "Se", "Se", "Se", "Se", "Zn", "Zn", "Zn", "Zn", "Zn", "Se", "Se", "Se", "Se", "Se", "Zn", "Zn", "Zn", "Zn", "Zn", "Se", "Se", "Se", "Se", "Se", "Zn", "Zn", "Zn", "Zn", "Zn", "Se", "Se", "Se", "Se", "Se", "Zn", "Zn", "Zn", "Zn", "Zn", "Se", "Se", "Se", "Se", "Se", "Zn", "Zn", "Zn", "Se", "Se", "Se", "Se", "Se", "Si", "Si", "Si", "Ir", "Ir", "Ir", "Ir", "Si", "Si", "Si", "Si", "Ir", "Ir", "Ir", "Ir", "Si", "Si", "Si", "Si", "Ir", "Ir", "Ir", "Ir", "Si", "Si", "Si", "Si", "Ir", "Ir", "Ir", "Ir", "Si", "Si", "Si", "Si", "Ir", "Ir", "Ir", "Ir", "Si", "Si", "Si", "Si", "Ir", "Ir", "Ir", "Ir", "Si", "Si", "Si", "Si", "Ir", "Ir", "Ir", "Ir", "Si", "Si", "Si", "Si"], "cartesian_positions_angstrom": [[-5.187, 5.381, -15.303], [0.749, 7.422, -15.189], [-1.299, 3.399, -15.178], [-3.239, 9.374, -15.207], [-3.668, 3.507, -14.722], [2.316, 5.598, -14.653], [-4.031, 7.29, -14.428], [-2.145, 1.361, -14.249], [1.481, 3.503, -14.08], [3.435, 7.651, -14.117], [-2.453, 5.467, -13.701], [-0.575, 9.434, -13.709], [-0.784, 7.11, -13.361], [-6.868, 5.197, -13.283], [-2.778, 10.532, -13.082], [-0.445, 4.162, -12.864], [-4.876, 3.948, -12.724], [-5.199, 7.812, -11.979], [-3.793, 5.828, -11.572], [-0.154, 2.405, -11.336], [0.042, 6.096, -11.306], [-0.136, 10.087, -11.279], [-3.918, 9.744, -11.148], [-2.047, 2.068, -9.906], [-1.988, 5.938, -9.838], [2.006, 6.104, -9.696], [-1.985, 9.955, -9.598], [-5.981, 7.952, -8.667], [-6.019, 4.11, -8.616], [2.009, 8.13, -8.453], [-2.034, 3.994, -8.423], [-2.003, 7.887, -8.387], [0.11, 3.99, -7.156], [-7.891, 4.021, -7.102], [-4.144, 4.023, -7.102], [-4.123, 8.027, -7.092], [0.016, 7.994, -7.002], [-0.006, 10.032, -5.661], [-4.023, 6.016, -5.664], [-4.01, 10.03, -5.674], [0.009, 2.017, -5.678], [0.016, 5.966, -5.664], [2.004, 6.011, -4.25], [-2.004, 2.004, -4.25], [-2.004, 6.011, -4.25], [-2.004, 10.018, -4.25], [-6.011, 6.011, -4.25], [2.004, 8.014, -2.834], [-2.004, 4.007, -2.834], [-2.004, 8.014, -2.834], [-6.011, 4.007, -2.834], [-6.011, 8.014, -2.834], [-4.007, 8.014, -1.417], [0.0, 0.0, -1.417], [0.0, 4.007, -1.417], [0.0, 8.014, -1.417], [-4.007, 4.007, -1.417], [-4.007, 10.018, 0.0], [0.0, 2.004, 0.0], [0.0, 6.011, 0.0], [0.0, 10.018, 0.0], [-4.007, 6.011, 0.0], [-2.004, 6.011, 1.417], [-2.004, 10.018, 1.417], [-6.011, 6.011, 1.417], [2.004, 6.011, 1.417], [-2.004, 2.004, 1.417], [-2.004, 8.014, 2.834], [-6.011, 4.007, 2.834], [-6.011, 8.014, 2.834], [2.004, 8.014, 2.834], [-2.004, 4.007, 2.834], [0.0, 4.007, 4.25], [0.0, 8.014, 4.25], [-4.007, 4.007, 4.25], [-4.007, 8.014, 4.25], [0.0, 0.0, 4.25], [-0.04, 6.002, 5.632], [0.001, 10.03, 5.646], [-3.994, 6.009, 5.664], [-3.977, 10.012, 5.654], [-0.008, 2.006, 5.667], [1.99, 6.114, 6.992], [-6.005, 5.865, 7.072], [-1.964, 10.001, 7.14], [-2.016, 2.049, 7.141], [-2.009, 5.987, 7.161], [1.727, 8.013, 8.441], [-5.996, 8.023, 8.415], [-5.924, 3.964, 8.584], [-1.78, 7.988, 8.555], [-2.11, 4.027, 8.584], [3.865, 8.044, 9.345], [-3.873, 8.348, 9.415], [-0.027, 4.094, 9.723], [-0.256, 1.944, 11.03], [-4.124, 10.133, 11.16], [0.179, 9.68, 11.41], [-4.512, 5.414, 11.532], [0.161, 5.679, 11.63], [-6.629, 5.274, 12.436], [2.241, 5.047, 12.456], [-4.654, 3.286, 12.757], [-2.996, 11.033, 13.341], [-4.972, 7.064, 13.455], [-1.093, 4.825, 13.575], [0.991, 8.984, 13.571], [-1.148, 2.486, 13.488], [-3.054, 8.596, 13.816], [2.925, 7.923, 14.19], [-3.015, 5.933, 14.201], [2.797, 5.52, 14.719], [0.73, 1.501, 14.693], [-3.284, 3.453, 14.707], [-1.237, 7.454, 14.828], [0.388, 5.64, 15.134], [-5.648, 3.629, 15.212], [-6.153, 7.479, 15.549], [-0.167, 9.467, 15.627], [-4.534, 5.606, 16.068], [1.462, 7.624, 16.096], [-2.553, 9.626, 16.088], [-0.533, 3.578, 16.111], [-2.687, 7.141, 16.634], [-0.715, 1.152, 16.593], [-4.603, 10.536, 16.983], [-2.611, 4.486, 16.987], [-4.77, 8.066, 17.45], [-2.791, 2.026, 17.5], [-6.776, 4.065, 17.468], [-0.77, 6.018, 17.542], [-1.206, 10.168, 18.014], [0.847, 4.19, 17.97], [-5.644, 6.022, 18.351], [0.335, 8.006, 18.405], [-4.05, 4.118, 18.878], [1.958, 6.162, 18.828], [-2.059, 8.113, 18.931], [-0.055, 2.158, 18.811], [-2.212, 5.661, 19.426], [3.83, 7.692, 19.394], [-4.136, 9.048, 19.751], [-2.122, 3.002, 19.75], [-4.315, 6.546, 20.26], [1.73, 8.548, 20.276], [-2.279, 10.559, 20.286], [-0.268, 4.544, 20.298], [-0.707, 8.677, 20.838], [1.302, 2.633, 20.762], [-5.149, 4.515, 21.191], [0.849, 6.516, 21.223], [-3.575, 2.66, 21.625], [-5.541, 8.636, 21.606], [-1.583, 6.609, 21.715], [-7.556, 4.571, 21.692], [-1.726, 4.133, 22.174], [-3.688, 10.148, 22.221], [-3.694, 7.49, 22.622], [-1.614, 1.507, 22.493]]}, "structure_relaxed_in_r2scan": {"lattice_angstrom": [[4.007, 8.015, 0.0], [-8.015, 4.007, 0.0], [-2.536, 1.712, 38.265]], "species": ["Ir", "Ir", "Ir", "Ir", "Si", "Si", "Si", "Si", "Ir", "Ir", "Ir", "Ir", "Si", "Si", "Si", "Si", "Ir", "Zn", "Se", "Se", "Se", "Se", "Se", "Zn", "Zn", "Zn", "Zn", "Se", "Se", "Se", "Se", "Se", "Zn", "Zn", "Zn", "Zn", "Zn", "Se", "Se", "Se", "Se", "Se", "Zn", "Zn", "Zn", "Zn", "Zn", "Se", "Se", "Se", "Se", "Se", "Zn", "Zn", "Zn", "Zn", "Zn", "Se", "Se", "Se", "Se", "Se", "Zn", "Zn", "Zn", "Zn", "Zn", "Se", "Se", "Se", "Se", "Se", "Zn", "Zn", "Zn", "Zn", "Zn", "Se", "Se", "Se", "Se", "Se", "Zn", "Zn", "Zn", "Zn", "Zn", "Se", "Se", "Se", "Se", "Se", "Zn", "Zn", "Zn", "Se", "Se", "Se", "Se", "Se", "Si", "Si", "Si", "Ir", "Ir", "Ir", "Ir", "Si", "Si", "Si", "Si", "Ir", "Ir", "Ir", "Ir", "Si", "Si", "Si", "Si", "Ir", "Ir", "Ir", "Ir", "Si", "Si", "Si", "Si", "Ir", "Ir", "Ir", "Ir", "Si", "Si", "Si", "Si", "Ir", "Ir", "Ir", "Ir", "Si", "Si", "Si", "Si", "Ir", "Ir", "Ir", "Ir", "Si", "Si", "Si", "Si", "Ir", "Ir", "Ir", "Ir", "Si", "Si", "Si", "Si"], "cartesian_positions_angstrom": [[-5.208, 5.352, -15.267], [0.741, 7.408, -15.199], [-1.273, 3.413, -15.206], [-3.277, 9.359, -15.136], [-3.626, 3.549, -14.707], [2.309, 5.599, -14.634], [-4.064, 7.288, -14.345], [-2.156, 1.377, -14.291], [1.486, 3.483, -14.083], [3.411, 7.674, -14.051], [-2.467, 5.472, -13.682], [-0.616, 9.476, -13.816], [-0.775, 7.126, -13.356], [-6.931, 5.188, -13.155], [-2.789, 10.545, -13.029], [-0.441, 4.171, -12.869], [-4.897, 3.961, -12.737], [-5.263, 7.788, -11.915], [-3.822, 5.818, -11.542], [-0.082, 2.443, -11.275], [0.034, 6.124, -11.309], [-0.13, 10.052, -11.351], [-3.915, 9.734, -11.133], [-2.064, 2.051, -9.94], [-1.99, 5.935, -9.814], [1.998, 6.118, -9.668], [-1.967, 9.963, -9.601], [-5.971, 7.958, -8.675], [-5.998, 4.115, -8.63], [2.015, 8.143, -8.455], [-2.026, 3.975, -8.443], [-1.996, 7.9, -8.393], [0.114, 3.981, -7.156], [-7.863, 4.017, -7.1], [-4.139, 4.022, -7.095], [-4.119, 8.028, -7.088], [0.021, 7.998, -6.989], [-0.005, 10.035, -5.664], [-4.02, 6.019, -5.674], [-4.01, 10.031, -5.684], [0.015, 2.013, -5.687], [0.016, 5.96, -5.677], [2.004, 6.011, -4.25], [-2.004, 2.004, -4.25], [-2.004, 6.011, -4.25], [-2.004, 10.018, -4.25], [-6.011, 6.011, -4.25], [2.004, 8.014, -2.834], [-2.004, 4.007, -2.834], [-2.004, 8.014, -2.834], [-6.011, 4.007, -2.834], [-6.011, 8.014, -2.834], [-4.007, 8.014, -1.417], [0.0, 0.0, -1.417], [0.0, 4.007, -1.417], [0.0, 8.014, -1.417], [-4.007, 4.007, -1.417], [-4.007, 10.018, 0.0], [0.0, 2.004, 0.0], [0.0, 6.011, 0.0], [0.0, 10.018, 0.0], [-4.007, 6.011, 0.0], [-2.004, 6.011, 1.417], [-2.004, 10.018, 1.417], [-6.011, 6.011, 1.417], [2.004, 6.011, 1.417], [-2.004, 2.004, 1.417], [-2.004, 8.014, 2.834], [-6.011, 4.007, 2.834], [-6.011, 8.014, 2.834], [2.004, 8.014, 2.834], [-2.004, 4.007, 2.834], [0.0, 4.007, 4.25], [0.0, 8.014, 4.25], [-4.007, 4.007, 4.25], [-4.007, 8.014, 4.25], [0.0, 0.0, 4.25], [-0.037, 6.0, 5.636], [0.014, 10.027, 5.65], [-3.98, 6.006, 5.668], [-3.97, 10.012, 5.664], [-0.005, 2.001, 5.678], [1.989, 6.116, 6.983], [-5.99, 5.847, 7.052], [-1.954, 9.977, 7.127], [-2.014, 2.046, 7.146], [-1.998, 5.978, 7.165], [1.739, 8.004, 8.463], [-5.983, 8.004, 8.398], [-5.896, 3.949, 8.575], [-1.75, 7.98, 8.572], [-2.097, 4.018, 8.606], [3.898, 8.05, 9.298], [-3.864, 8.329, 9.38], [0.0, 4.058, 9.704], [-0.226, 1.906, 11.057], [-4.081, 10.128, 11.163], [0.154, 9.615, 11.446], [-4.454, 5.404, 11.525], [0.232, 5.663, 11.605], [-6.591, 5.286, 12.454], [2.293, 5.051, 12.439], [-4.649, 3.288, 12.748], [-2.978, 11.008, 13.354], [-4.989, 7.054, 13.484], [-1.1, 4.818, 13.52], [0.996, 8.917, 13.575], [-1.142, 2.484, 13.541], [-3.076, 8.594, 13.794], [2.964, 7.915, 14.238], [-2.996, 5.932, 14.185], [2.78, 5.523, 14.716], [0.758, 1.481, 14.732], [-3.272, 3.444, 14.702], [-1.231, 7.476, 14.778], [0.365, 5.634, 15.104], [-5.626, 3.628, 15.217], [-6.179, 7.497, 15.573], [-0.173, 9.471, 15.632], [-4.522, 5.623, 16.042], [1.437, 7.606, 16.124], [-2.563, 9.629, 16.079], [-0.556, 3.584, 16.098], [-2.684, 7.158, 16.601], [-0.729, 1.151, 16.596], [-4.606, 10.53, 16.989], [-2.617, 4.518, 16.991], [-4.782, 8.057, 17.47], [-2.79, 2.062, 17.479], [-6.776, 4.071, 17.466], [-0.769, 6.038, 17.508], [-1.194, 10.19, 17.996], [0.826, 4.182, 17.96], [-5.654, 6.03, 18.369], [0.32, 8.035, 18.38], [-4.067, 4.145, 18.875], [1.931, 6.177, 18.821], [-2.078, 8.144, 18.878], [-0.058, 2.149, 18.853], [-2.206, 5.684, 19.392], [3.8, 7.697, 19.379], [-4.15, 9.065, 19.739], [-2.129, 3.048, 19.746], [-4.303, 6.584, 20.273], [1.715, 8.601, 20.247], [-2.295, 10.586, 20.262], [-0.27, 4.572, 20.283], [-0.702, 8.702, 20.775], [1.308, 2.677, 20.769], [-5.177, 4.54, 21.161], [0.834, 6.575, 21.201], [-3.595, 2.694, 21.606], [-5.58, 8.699, 21.593], [-1.58, 6.662, 21.676], [-7.578, 4.603, 21.691], [-1.744, 4.178, 22.133], [-3.748, 10.195, 22.171], [-3.691, 7.584, 22.599], [-1.63, 1.573, 22.487]]}}, {"contact_face": "(100)", "contact_strains_percent": [1.1, -2.6], "area_angstrom2": 80.3, "formula": "Ir32Se46Si39Zn40", "electron_barrier_eV": 2.03, "hole_barrier_eV": 0.26, "interface_energy_J_per_m2": 1.91, "k_mesh": [4, 4, 1], "largest_force_eV_per_angstrom": 0.063, "relaxation_settled": true, "thickest_mixed_layer_angstrom": 0.6, "contact_atoms": 71, "contact_atoms_over_3.6_angstrom_from_the_semiconductors": 50, "structure_from_the_learned_potential": {"lattice_angstrom": [[4.007, 8.015, 0.0], [-8.015, 4.007, 0.0], [-2.371, -1.65, 37.798]], "species": ["Si", "Si", "Si", "Si", "Ir", "Ir", "Ir", "Ir", "Ir", "Ir", "Ir", "Ir", "Se", "Si", "Si", "Si", "Si", "Si", "Si", "Si", "Se", "Se", "Zn", "Se", "Se", "Se", "Zn", "Zn", "Zn", "Zn", "Se", "Se", "Se", "Se", "Se", "Zn", "Zn", "Zn", "Zn", "Zn", "Se", "Se", "Se", "Se", "Se", "Zn", "Zn", "Zn", "Zn", "Zn", "Se", "Se", "Se", "Se", "Se", "Zn", "Zn", "Zn", "Zn", "Zn", "Se", "Se", "Se", "Se", "Se", "Zn", "Zn", "Zn", "Zn", "Zn", "Se", "Se", "Se", "Se", "Se", "Zn", "Zn", "Zn", "Zn", "Zn", "Se", "Se", "Se", "Se", "Se", "Zn", "Zn", "Zn", "Zn", "Zn", "Se", "Se", "Se", "Se", "Se", "Zn", "Zn", "Zn", "Zn", "Se", "Se", "Se", "Zn", "Se", "Se", "Si", "Si", "Si", "Si", "Si", "Si", "Si", "Si", "Ir", "Ir", "Ir", "Ir", "Ir", "Ir", "Ir", "Ir", "Si", "Si", "Si", "Si", "Si", "Si", "Si", "Si", "Ir", "Ir", "Ir", "Ir", "Ir", "Ir", "Ir", "Ir", "Si", "Si", "Si", "Si", "Si", "Si", "Si", "Si", "Ir", "Ir", "Ir", "Ir", "Ir", "Ir", "Ir", "Ir", "Si", "Si", "Si", "Si"], "cartesian_positions_angstrom": [[-5.243, 5.707, -15.779], [-0.282, 0.717, -15.785], [-2.326, 6.719, -15.73], [0.663, 7.838, -15.67], [0.824, 2.679, -14.77], [-3.847, 10.573, -14.788], [1.323, 5.643, -14.73], [-2.136, 1.74, -14.687], [-4.322, 7.657, -14.698], [-4.399, 3.63, -14.717], [-1.553, 4.645, -14.605], [-1.493, 8.674, -14.555], [-6.526, 4.363, -13.631], [2.352, 7.583, -13.578], [-3.56, 5.58, -13.588], [-0.59, 6.563, -13.56], [0.019, 9.925, -13.195], [-0.865, 2.917, -13.077], [1.926, 4.029, -13.067], [-3.294, 9.102, -13.07], [-0.121, 6.082, -11.342], [-4.043, 5.553, -11.3], [2.065, 7.348, -11.105], [-0.17, 2.096, -11.109], [-3.95, 9.575, -10.98], [0.048, 9.752, -10.984], [-5.817, 7.316, -10.776], [-2.091, 6.131, -9.93], [-1.985, 10.098, -9.604], [-2.002, 2.22, -9.542], [2.057, 8.0, -8.609], [1.99, 4.21, -8.563], [-6.015, 4.201, -8.57], [-2.005, 7.998, -8.372], [-2.038, 4.225, -8.324], [0.085, 3.967, -7.113], [-7.942, 3.978, -7.142], [-4.114, 8.001, -7.108], [0.077, 7.948, -7.102], [-4.143, 4.026, -7.05], [0.009, 9.989, -5.68], [-4.027, 6.028, -5.627], [-4.012, 10.017, -5.661], [-0.009, 1.975, -5.668], [0.024, 5.982, -5.644], [2.004, 6.011, -4.25], [-2.004, 2.004, -4.25], [-2.004, 6.011, -4.25], [-2.004, 10.018, -4.25], [-6.011, 6.011, -4.25], [2.004, 8.014, -2.834], [-2.004, 4.007, -2.834], [-2.004, 8.014, -2.834], [-6.011, 4.007, -2.834], [-6.011, 8.014, -2.834], [-4.007, 8.014, -1.417], [0.0, 0.0, -1.417], [0.0, 4.007, -1.417], [0.0, 8.014, -1.417], [-4.007, 4.007, -1.417], [-4.007, 10.018, 0.0], [0.0, 2.004, 0.0], [0.0, 6.011, 0.0], [0.0, 10.018, 0.0], [-4.007, 6.011, 0.0], [-2.004, 6.011, 1.417], [-2.004, 10.018, 1.417], [-6.011, 6.011, 1.417], [2.004, 6.011, 1.417], [-2.004, 2.004, 1.417], [-2.004, 8.014, 2.834], [-6.011, 4.007, 2.834], [-6.011, 8.014, 2.834], [2.004, 8.014, 2.834], [-2.004, 4.007, 2.834], [0.0, 4.007, 4.25], [0.0, 8.014, 4.25], [-4.007, 4.007, 4.25], [-4.007, 8.014, 4.25], [0.0, 0.0, 4.25], [-0.026, 6.023, 5.672], [-0.087, 10.022, 5.656], [-4.011, 6.011, 5.67], [-4.009, 10.01, 5.664], [0.039, 1.996, 5.624], [-2.029, 1.914, 6.945], [1.982, 5.977, 7.123], [-6.014, 6.067, 7.125], [-2.032, 6.072, 7.124], [-2.071, 9.999, 7.172], [-1.892, 3.948, 8.334], [2.239, 8.041, 8.379], [-5.818, 7.989, 8.522], [-5.941, 4.011, 8.587], [-2.006, 8.061, 8.671], [0.264, 8.075, 9.624], [0.163, 3.906, 9.722], [-3.798, 3.896, 9.753], [-7.033, 4.136, 10.773], [-4.556, 10.184, 10.916], [-0.202, 5.996, 10.938], [-3.945, 5.914, 11.137], [-2.83, 8.356, 11.115], [-0.476, 2.095, 11.209], [-0.118, 9.847, 11.292], [-6.008, 3.991, 12.96], [-3.141, 5.088, 13.054], [3.194, 6.692, 13.084], [0.093, 5.812, 13.112], [-0.51, 2.364, 13.511], [-2.386, 8.44, 13.549], [0.49, 9.454, 13.543], [-5.386, 7.283, 14.068], [-1.338, 4.474, 14.529], [2.422, 8.443, 14.556], [-4.209, 3.622, 14.638], [-0.391, 7.507, 14.672], [-3.028, 10.616, 14.679], [-6.683, 5.463, 14.714], [1.888, 5.47, 14.655], [-3.273, 6.593, 14.828], [0.685, 3.612, 15.686], [-2.249, 2.547, 15.668], [-1.132, 9.605, 15.721], [-4.07, 8.706, 15.76], [-7.711, 4.116, 16.499], [1.326, 7.074, 16.453], [-4.71, 5.217, 16.471], [-1.638, 6.103, 16.516], [-1.698, 0.979, 17.442], [-0.622, 8.024, 17.515], [-6.711, 6.058, 17.514], [-3.609, 7.098, 17.594], [-1.056, 3.957, 17.421], [-3.964, 3.019, 17.474], [2.003, 4.966, 17.441], [-2.889, 10.038, 17.504], [-2.981, 4.954, 18.534], [-5.932, 3.958, 18.501], [0.05, 5.867, 18.509], [3.082, 6.857, 18.475], [-0.468, 2.402, 19.233], [0.577, 9.405, 19.256], [-5.441, 7.415, 19.253], [-2.436, 8.412, 19.31], [2.565, 8.488, 20.232], [-0.467, 7.497, 20.298], [-6.488, 5.5, 20.286], [-3.497, 6.497, 20.394], [-1.213, 4.539, 20.238], [-4.133, 3.527, 20.294], [1.858, 5.546, 20.211], [-3.131, 10.539, 20.258], [-2.163, 2.599, 21.285], [-1.143, 9.63, 21.282], [0.776, 3.626, 21.226], [-4.214, 8.662, 21.364]]}, "structure_relaxed_in_r2scan": {"lattice_angstrom": [[4.007, 8.015, 0.0], [-8.015, 4.007, 0.0], [-2.383, -1.632, 37.815]], "species": ["Si", "Si", "Si", "Si", "Ir", "Ir", "Ir", "Ir", "Ir", "Ir", "Ir", "Ir", "Se", "Si", "Si", "Si", "Si", "Si", "Si", "Si", "Se", "Se", "Zn", "Se", "Se", "Se", "Zn", "Zn", "Zn", "Zn", "Se", "Se", "Se", "Se", "Se", "Zn", "Zn", "Zn", "Zn", "Zn", "Se", "Se", "Se", "Se", "Se", "Zn", "Zn", "Zn", "Zn", "Zn", "Se", "Se", "Se", "Se", "Se", "Zn", "Zn", "Zn", "Zn", "Zn", "Se", "Se", "Se", "Se", "Se", "Zn", "Zn", "Zn", "Zn", "Zn", "Se", "Se", "Se", "Se", "Se", "Zn", "Zn", "Zn", "Zn", "Zn", "Se", "Se", "Se", "Se", "Se", "Zn", "Zn", "Zn", "Zn", "Zn", "Se", "Se", "Se", "Se", "Se", "Zn", "Zn", "Zn", "Zn", "Se", "Se", "Se", "Zn", "Se", "Se", "Si", "Si", "Si", "Si", "Si", "Si", "Si", "Si", "Ir", "Ir", "Ir", "Ir", "Ir", "Ir", "Ir", "Ir", "Si", "Si", "Si", "Si", "Si", "Si", "Si", "Si", "Ir", "Ir", "Ir", "Ir", "Ir", "Ir", "Ir", "Ir", "Si", "Si", "Si", "Si", "Si", "Si", "Si", "Si", "Ir", "Ir", "Ir", "Ir", "Ir", "Ir", "Ir", "Ir", "Si", "Si", "Si", "Si"], "cartesian_positions_angstrom": [[-5.23, 5.692, -15.788], [-0.254, 0.698, -15.779], [-2.324, 6.724, -15.748], [0.652, 7.868, -15.651], [0.869, 2.688, -14.773], [-3.814, 10.54, -14.81], [1.297, 5.67, -14.736], [-2.085, 1.745, -14.687], [-4.321, 7.626, -14.691], [-4.348, 3.626, -14.744], [-1.549, 4.691, -14.62], [-1.517, 8.652, -14.546], [-6.491, 4.336, -13.608], [2.374, 7.577, -13.577], [-3.543, 5.575, -13.558], [-0.588, 6.582, -13.52], [0.05, 9.892, -13.222], [-0.85, 2.932, -13.079], [1.912, 4.071, -13.036], [-3.298, 9.084, -13.054], [-0.127, 6.123, -11.307], [-4.047, 5.57, -11.298], [2.085, 7.356, -11.102], [-0.166, 2.081, -11.116], [-3.946, 9.577, -10.982], [0.053, 9.787, -11.01], [-5.859, 7.286, -10.756], [-2.09, 6.114, -9.891], [-1.967, 10.086, -9.597], [-1.998, 2.19, -9.536], [2.055, 7.97, -8.605], [1.982, 4.167, -8.539], [-6.01, 4.192, -8.572], [-2.014, 7.997, -8.366], [-2.048, 4.201, -8.329], [0.066, 3.972, -7.087], [-7.941, 3.979, -7.14], [-4.112, 8.006, -7.084], [0.073, 7.954, -7.092], [-4.151, 4.023, -7.038], [0.008, 9.991, -5.685], [-4.026, 6.026, -5.632], [-4.012, 10.023, -5.667], [-0.007, 1.972, -5.676], [0.022, 5.986, -5.65], [2.004, 6.011, -4.25], [-2.004, 2.004, -4.25], [-2.004, 6.011, -4.25], [-2.004, 10.018, -4.25], [-6.011, 6.011, -4.25], [2.004, 8.014, -2.834], [-2.004, 4.007, -2.834], [-2.004, 8.014, -2.834], [-6.011, 4.007, -2.834], [-6.011, 8.014, -2.834], [-4.007, 8.014, -1.417], [0.0, 0.0, -1.417], [0.0, 4.007, -1.417], [0.0, 8.014, -1.417], [-4.007, 4.007, -1.417], [-4.007, 10.018, 0.0], [0.0, 2.004, 0.0], [0.0, 6.011, 0.0], [0.0, 10.018, 0.0], [-4.007, 6.011, 0.0], [-2.004, 6.011, 1.417], [-2.004, 10.018, 1.417], [-6.011, 6.011, 1.417], [2.004, 6.011, 1.417], [-2.004, 2.004, 1.417], [-2.004, 8.014, 2.834], [-6.011, 4.007, 2.834], [-6.011, 8.014, 2.834], [2.004, 8.014, 2.834], [-2.004, 4.007, 2.834], [0.0, 4.007, 4.25], [0.0, 8.014, 4.25], [-4.007, 4.007, 4.25], [-4.007, 8.014, 4.25], [0.0, 0.0, 4.25], [-0.016, 6.022, 5.677], [-0.078, 10.02, 5.665], [-4.009, 6.011, 5.673], [-4.012, 10.008, 5.666], [0.042, 1.996, 5.63], [-2.019, 1.906, 6.94], [1.986, 5.955, 7.116], [-6.011, 6.078, 7.11], [-2.023, 6.053, 7.098], [-2.069, 9.994, 7.15], [-1.889, 3.942, 8.332], [2.227, 8.024, 8.38], [-5.821, 7.984, 8.537], [-5.955, 4.013, 8.566], [-2.017, 8.046, 8.651], [0.24, 8.053, 9.594], [0.151, 3.92, 9.718], [-3.819, 3.918, 9.708], [-7.032, 4.144, 10.744], [-4.552, 10.192, 10.922], [-0.18, 5.997, 10.982], [-3.932, 5.909, 11.147], [-2.798, 8.369, 11.067], [-0.478, 2.098, 11.213], [-0.117, 9.841, 11.28], [-6.008, 4.012, 12.956], [-3.15, 5.07, 13.068], [3.208, 6.723, 13.089], [0.078, 5.788, 13.161], [-0.518, 2.366, 13.504], [-2.39, 8.466, 13.554], [0.472, 9.462, 13.511], [-5.388, 7.302, 14.019], [-1.374, 4.435, 14.532], [2.404, 8.473, 14.58], [-4.238, 3.592, 14.634], [-0.401, 7.537, 14.708], [-3.014, 10.615, 14.678], [-6.676, 5.498, 14.718], [1.935, 5.471, 14.655], [-3.28, 6.608, 14.822], [0.669, 3.632, 15.671], [-2.267, 2.535, 15.684], [-1.128, 9.619, 15.755], [-4.061, 8.716, 15.801], [-7.722, 4.099, 16.499], [1.325, 7.049, 16.464], [-4.712, 5.281, 16.501], [-1.622, 6.099, 16.482], [-1.72, 0.955, 17.457], [-0.615, 8.014, 17.54], [-6.772, 6.047, 17.503], [-3.52, 7.167, 17.609], [-1.091, 3.953, 17.42], [-3.945, 3.058, 17.486], [1.964, 4.928, 17.447], [-2.825, 10.054, 17.517], [-2.975, 4.996, 18.539], [-5.93, 3.986, 18.497], [0.032, 5.86, 18.526], [3.1, 6.813, 18.481], [-0.483, 2.411, 19.237], [0.592, 9.42, 19.258], [-5.447, 7.404, 19.241], [-2.412, 8.426, 19.354], [2.58, 8.474, 20.247], [-0.419, 7.514, 20.316], [-6.507, 5.498, 20.291], [-3.511, 6.513, 20.396], [-1.235, 4.547, 20.245], [-4.089, 3.542, 20.296], [1.821, 5.532, 20.211], [-3.08, 10.551, 20.268], [-2.146, 2.588, 21.322], [-1.107, 9.641, 21.3], [0.77, 3.624, 21.243], [-4.222, 8.675, 21.355]]}}, {"contact_face": "(001)", "contact_strains_percent": [4.5, 2.3], "area_angstrom2": 96.3, "formula": "Ir40Se54Si40Zn49", "electron_barrier_eV": 2.06, "hole_barrier_eV": 0.23, "interface_energy_J_per_m2": 1.86, "rough_electron_barriers_at_the_semiconductors_upper_and_lower_faces_from_the_field_in_its_middle_eV": [2.01, 2.12], "k_mesh": [6, 2, 1], "largest_force_eV_per_angstrom": 0.07, "relaxation_settled": true, "thickest_mixed_layer_angstrom": 0.0, "contact_atoms": 80, "contact_atoms_over_3.6_angstrom_from_the_semiconductors": 43, "structure_from_the_learned_potential": {"lattice_angstrom": [[4.007, 4.007, 0.0], [-12.022, 12.022, 0.0], [-4.006, 0.743, 37.27]], "species": ["Si", "Si", "Si", "Si", "Si", "Si", "Si", "Si", "Si", "Si", "Ir", "Ir", "Ir", "Ir", "Si", "Ir", "Ir", "Ir", "Ir", "Ir", "Ir", "Si", "Si", "Si", "Si", "Zn", "Zn", "Zn", "Se", "Se", "Se", "Se", "Se", "Se", "Zn", "Zn", "Zn", "Zn", "Se", "Se", "Se", "Se", "Se", "Se", "Zn", "Zn", "Zn", "Zn", "Zn", "Zn", "Se", "Se", "Se", "Se", "Se", "Se", "Zn", "Zn", "Zn", "Zn", "Zn", "Zn", "Se", "Se", "Se", "Se", "Se", "Se", "Zn", "Zn", "Zn", "Zn", "Zn", "Zn", "Se", "Se", "Se", "Se", "Se", "Se", "Zn", "Zn", "Zn", "Zn", "Zn", "Zn", "Se", "Se", "Se", "Se", "Se", "Se", "Zn", "Zn", "Zn", "Zn", "Zn", "Zn", "Se", "Se", "Se", "Se", "Se", "Se", "Zn", "Zn", "Zn", "Zn", "Zn", "Zn", "Se", "Se", "Se", "Se", "Se", "Se", "Zn", "Zn", "Zn", "Zn", "Se", "Se", "Se", "Se", "Se", "Se", "Zn", "Zn", "Si", "Si", "Si", "Si", "Ir", "Ir", "Ir", "Ir", "Ir", "Si", "Ir", "Ir", "Ir", "Ir", "Ir", "Si", "Si", "Si", "Si", "Si", "Si", "Si", "Si", "Si", "Si", "Ir", "Ir", "Ir", "Ir", "Ir", "Ir", "Ir", "Ir", "Ir", "Ir", "Si", "Si", "Si", "Si", "Si", "Si", "Si", "Si", "Si", "Si", "Ir", "Ir", "Ir", "Ir", "Ir", "Ir", "Ir", "Ir", "Ir", "Ir"], "cartesian_positions_angstrom": [[-2.644, 10.057, -16.372], [2.313, 5.006, -16.16], [-7.514, 14.709, -16.099], [-0.032, 7.433, -16.361], [-5.153, 12.338, -16.062], [1.881, 2.31, -15.402], [-7.899, 12.105, -15.277], [-3.232, 6.727, -14.972], [-0.32, 4.745, -15.254], [-5.319, 9.668, -15.148], [-5.493, 7.269, -14.499], [-0.489, 2.337, -14.499], [-2.629, 4.455, -14.543], [-10.43, 12.154, -14.326], [-9.758, 10.077, -13.64], [-3.082, 8.993, -14.335], [-7.665, 9.303, -14.286], [-0.987, 6.94, -14.319], [1.749, 4.151, -13.964], [-8.233, 14.04, -13.929], [-6.049, 11.749, -13.84], [1.142, 6.37, -13.424], [-4.736, 5.208, -13.449], [-3.728, 11.06, -13.349], [-0.178, 0.422, -12.809], [-0.482, 3.866, -12.432], [-8.964, 12.284, -12.19], [-4.277, 7.887, -12.252], [-7.308, 10.509, -11.985], [0.15, 5.948, -11.358], [-8.065, 14.375, -11.23], [-3.964, 5.714, -11.288], [-3.874, 10.044, -11.167], [-0.046, 1.939, -10.976], [-5.91, 10.14, -9.683], [-9.958, 14.023, -9.616], [-5.833, 5.894, -9.691], [1.928, 5.98, -9.53], [-6.024, 12.223, -8.616], [-9.957, 11.893, -8.574], [-2.03, 4.118, -8.536], [-5.993, 8.032, -8.495], [-2.008, 7.85, -8.534], [1.97, 3.971, -8.258], [-4.101, 12.042, -7.134], [-7.977, 12.016, -7.16], [-0.021, 8.017, -7.142], [-11.866, 12.002, -7.077], [-3.912, 8.037, -7.078], [-0.174, 3.987, -7.006], [-8.01, 10.023, -5.671], [-8.001, 14.002, -5.656], [-4.016, 6.013, -5.658], [-4.011, 10.048, -5.667], [0.0, 1.97, -5.629], [-0.009, 6.024, -5.64], [-2.004, 10.018, -4.25], [-6.011, 10.018, -4.25], [2.004, 6.011, -4.25], [-2.004, 6.011, -4.25], [-6.011, 14.025, -4.25], [2.004, 2.004, -4.25], [-6.011, 8.014, -2.834], [-6.011, 12.022, -2.834], [-2.004, 4.007, -2.834], [-2.004, 8.014, -2.834], [-10.018, 12.022, -2.834], [2.004, 4.007, -2.834], [0.0, 8.014, -1.417], [-4.007, 8.014, -1.417], [4.007, 4.007, -1.417], [0.0, 4.007, -1.417], [-4.007, 12.022, -1.417], [-8.014, 12.022, -1.417], [-4.007, 6.011, 0.0], [-4.007, 10.018, 0.0], [0.0, 2.004, 0.0], [0.0, 6.011, 0.0], [-8.014, 10.018, 0.0], [-8.014, 14.025, 0.0], [2.004, 6.011, 1.417], [-2.004, 6.011, 1.417], [-6.011, 14.025, 1.417], [2.004, 2.004, 1.417], [-2.004, 10.018, 1.417], [-6.011, 10.018, 1.417], [-2.004, 4.007, 2.834], [-2.004, 8.014, 2.834], [-10.018, 12.022, 2.834], [2.004, 4.007, 2.834], [-6.011, 8.014, 2.834], [-6.011, 12.022, 2.834], [4.007, 4.007, 4.25], [0.0, 4.007, 4.25], [-4.007, 12.022, 4.25], [-8.014, 12.022, 4.25], [0.0, 8.014, 4.25], [-4.007, 8.014, 4.25], [-0.046, 2.011, 5.638], [-0.052, 6.022, 5.685], [-7.997, 10.011, 5.631], [-7.962, 14.035, 5.635], [-4.015, 6.003, 5.702], [-3.976, 10.003, 5.655], [-10.017, 13.953, 6.962], [-5.989, 10.087, 7.039], [-2.045, 2.14, 7.092], [-2.013, 9.91, 7.151], [-9.958, 10.011, 7.132], [-2.032, 6.003, 7.221], [1.963, 4.006, 8.37], [-9.804, 12.072, 8.408], [-6.108, 8.035, 8.462], [-6.124, 11.984, 8.498], [-1.969, 7.999, 8.676], [-2.14, 4.003, 8.637], [-11.929, 11.931, 9.435], [-4.092, 7.954, 9.747], [-4.151, 11.985, 9.788], [-0.032, 3.915, 9.728], [-7.226, 14.022, 10.763], [-4.295, 5.941, 11.168], [0.159, 1.773, 11.091], [-4.11, 10.003, 11.461], [-7.66, 9.612, 11.681], [-0.458, 5.281, 11.804], [-2.146, 7.014, 12.096], [-8.701, 13.068, 12.256], [-6.164, 6.203, 12.741], [-6.986, 14.949, 12.847], [-1.053, 1.598, 13.029], [-4.724, 12.601, 13.446], [1.216, 1.227, 13.578], [-6.246, 8.446, 13.797], [-1.602, 3.946, 13.644], [-8.687, 11.075, 13.811], [-3.916, 6.194, 13.815], [0.07, 7.707, 13.865], [0.846, 5.536, 13.991], [-4.244, 10.41, 14.079], [3.077, 3.406, 14.169], [-2.045, 8.376, 14.265], [-6.737, 13.201, 14.431], [-6.609, 10.654, 14.946], [0.592, 3.247, 14.821], [-4.384, 8.092, 15.185], [-1.958, 5.823, 15.074], [-9.103, 12.955, 15.188], [-7.003, 7.827, 15.933], [0.293, 0.636, 15.804], [-2.063, 3.074, 15.84], [-9.336, 10.364, 16.05], [-4.599, 5.533, 16.052], [-5.422, 11.718, 16.76], [-7.911, 14.28, 16.831], [1.791, 4.614, 16.631], [-0.491, 7.009, 16.492], [-3.14, 9.464, 16.755], [-7.456, 9.729, 17.337], [-9.932, 12.299, 17.327], [-0.16, 2.567, 17.096], [-2.522, 5.024, 17.27], [-5.106, 7.442, 17.429], [-7.329, 12.364, 18.107], [2.217, 2.764, 18.113], [-0.079, 5.087, 17.999], [-2.432, 7.516, 17.997], [-5.034, 9.854, 18.179], [-4.742, 12.598, 19.031], [-7.207, 15.061, 18.994], [2.558, 5.347, 18.831], [0.231, 7.692, 18.812], [-2.314, 10.095, 19.0], [-8.708, 11.217, 19.835], [0.915, 1.519, 19.751], [-1.335, 3.791, 19.685], [-3.578, 6.162, 19.786], [-6.202, 8.649, 19.976], [-6.664, 13.216, 20.344], [2.914, 3.515, 20.456], [0.654, 5.804, 20.238], [-1.582, 8.205, 20.176], [-4.202, 10.638, 20.332]]}, "structure_relaxed_in_r2scan": {"lattice_angstrom": [[4.007, 4.007, 0.0], [-12.022, 12.022, 0.0], [-4.067, 0.734, 37.212]], "species": ["Si", "Si", "Si", "Si", "Si", "Si", "Si", "Si", "Si", "Si", "Ir", "Ir", "Ir", "Ir", "Si", "Ir", "Ir", "Ir", "Ir", "Ir", "Ir", "Si", "Si", "Si", "Si", "Zn", "Zn", "Zn", "Se", "Se", "Se", "Se", "Se", "Se", "Zn", "Zn", "Zn", "Zn", "Se", "Se", "Se", "Se", "Se", "Se", "Zn", "Zn", "Zn", "Zn", "Zn", "Zn", "Se", "Se", "Se", "Se", "Se", "Se", "Zn", "Zn", "Zn", "Zn", "Zn", "Zn", "Se", "Se", "Se", "Se", "Se", "Se", "Zn", "Zn", "Zn", "Zn", "Zn", "Zn", "Se", "Se", "Se", "Se", "Se", "Se", "Zn", "Zn", "Zn", "Zn", "Zn", "Zn", "Se", "Se", "Se", "Se", "Se", "Se", "Zn", "Zn", "Zn", "Zn", "Zn", "Zn", "Se", "Se", "Se", "Se", "Se", "Se", "Zn", "Zn", "Zn", "Zn", "Zn", "Zn", "Se", "Se", "Se", "Se", "Se", "Se", "Zn", "Zn", "Zn", "Zn", "Se", "Se", "Se", "Se", "Se", "Se", "Zn", "Zn", "Si", "Si", "Si", "Si", "Ir", "Ir", "Ir", "Ir", "Ir", "Si", "Ir", "Ir", "Ir", "Ir", "Ir", "Si", "Si", "Si", "Si", "Si", "Si", "Si", "Si", "Si", "Si", "Ir", "Ir", "Ir", "Ir", "Ir", "Ir", "Ir", "Ir", "Ir", "Ir", "Si", "Si", "Si", "Si", "Si", "Si", "Si", "Si", "Si", "Si", "Ir", "Ir", "Ir", "Ir", "Ir", "Ir", "Ir", "Ir", "Ir", "Ir"], "cartesian_positions_angstrom": [[-2.558, 10.042, -16.314], [2.377, 4.99, -16.153], [-7.5, 14.7, -16.034], [0.033, 7.458, -16.31], [-5.129, 12.326, -16.087], [1.915, 2.271, -15.378], [-7.894, 12.089, -15.255], [-3.268, 6.663, -14.892], [-0.287, 4.76, -15.222], [-5.309, 9.673, -15.138], [-5.496, 7.286, -14.458], [-0.399, 2.322, -14.518], [-2.57, 4.424, -14.455], [-10.426, 12.146, -14.302], [-9.765, 10.042, -13.632], [-3.1, 8.962, -14.321], [-7.68, 9.31, -14.362], [-1.017, 6.945, -14.32], [1.82, 4.16, -13.98], [-8.224, 14.013, -13.904], [-6.041, 11.72, -13.849], [1.084, 6.322, -13.417], [-4.767, 5.187, -13.438], [-3.731, 11.059, -13.378], [-0.138, 0.356, -12.734], [-0.568, 3.916, -12.469], [-8.981, 12.258, -12.152], [-4.266, 7.907, -12.211], [-7.297, 10.482, -12.009], [0.114, 5.971, -11.345], [-8.078, 14.413, -11.203], [-3.992, 5.711, -11.288], [-3.853, 10.076, -11.178], [-0.072, 1.981, -11.017], [-5.884, 10.127, -9.651], [-9.99, 14.052, -9.604], [-5.848, 5.91, -9.654], [1.899, 5.995, -9.528], [-6.027, 12.226, -8.633], [-9.963, 11.902, -8.609], [-2.037, 4.133, -8.543], [-5.994, 8.037, -8.484], [-2.011, 7.842, -8.548], [1.964, 3.991, -8.258], [-4.121, 12.046, -7.117], [-7.984, 12.023, -7.165], [-0.027, 8.018, -7.134], [-11.86, 12.007, -7.074], [-3.903, 8.033, -7.06], [-0.183, 3.998, -6.998], [-8.013, 10.034, -5.686], [-8.0, 14.003, -5.67], [-4.016, 6.011, -5.665], [-4.009, 10.049, -5.678], [0.0, 1.976, -5.641], [-0.01, 6.032, -5.645], [-2.004, 10.018, -4.25], [-6.011, 10.018, -4.25], [2.004, 6.011, -4.25], [-2.004, 6.011, -4.25], [-6.011, 14.025, -4.25], [2.004, 2.004, -4.25], [-6.011, 8.014, -2.834], [-6.011, 12.022, -2.834], [-2.004, 4.007, -2.834], [-2.004, 8.014, -2.834], [-10.018, 12.022, -2.834], [2.004, 4.007, -2.834], [0.0, 8.014, -1.417], [-4.007, 8.014, -1.417], [4.007, 4.007, -1.417], [0.0, 4.007, -1.417], [-4.007, 12.022, -1.417], [-8.014, 12.022, -1.417], [-4.007, 6.011, 0.0], [-4.007, 10.018, 0.0], [0.0, 2.004, 0.0], [0.0, 6.011, 0.0], [-8.014, 10.018, 0.0], [-8.014, 14.025, 0.0], [2.004, 6.011, 1.417], [-2.004, 6.011, 1.417], [-6.011, 14.025, 1.417], [2.004, 2.004, 1.417], [-2.004, 10.018, 1.417], [-6.011, 10.018, 1.417], [-2.004, 4.007, 2.834], [-2.004, 8.014, 2.834], [-10.018, 12.022, 2.834], [2.004, 4.007, 2.834], [-6.011, 8.014, 2.834], [-6.011, 12.022, 2.834], [4.007, 4.007, 4.25], [0.0, 4.007, 4.25], [-4.007, 12.022, 4.25], [-8.014, 12.022, 4.25], [0.0, 8.014, 4.25], [-4.007, 8.014, 4.25], [-0.035, 2.011, 5.652], [-0.052, 6.025, 5.693], [-8.002, 10.017, 5.64], [-7.96, 14.034, 5.645], [-4.009, 6.005, 5.711], [-3.985, 10.009, 5.674], [-10.008, 13.955, 6.97], [-6.006, 10.1, 7.038], [-2.04, 2.157, 7.074], [-2.007, 9.897, 7.134], [-9.964, 10.037, 7.122], [-2.027, 5.995, 7.216], [1.973, 4.014, 8.371], [-9.78, 12.077, 8.45], [-6.105, 8.041, 8.45], [-6.096, 12.02, 8.514], [-1.952, 7.998, 8.687], [-2.154, 4.004, 8.65], [-11.934, 11.959, 9.432], [-4.087, 7.968, 9.71], [-4.116, 12.001, 9.802], [-0.031, 3.915, 9.684], [-7.232, 14.018, 10.774], [-4.328, 5.966, 11.16], [0.199, 1.788, 11.116], [-4.134, 10.007, 11.472], [-7.605, 9.64, 11.688], [-0.448, 5.304, 11.768], [-2.139, 7.046, 12.055], [-8.75, 13.052, 12.221], [-6.18, 6.177, 12.696], [-6.934, 14.941, 12.856], [-1.041, 1.602, 13.038], [-4.699, 12.628, 13.423], [1.219, 1.2, 13.634], [-6.174, 8.411, 13.785], [-1.593, 3.972, 13.651], [-8.671, 11.087, 13.844], [-3.914, 6.213, 13.79], [0.082, 7.688, 13.846], [0.853, 5.51, 13.967], [-4.227, 10.448, 14.123], [3.093, 3.361, 14.168], [-2.025, 8.392, 14.258], [-6.74, 13.191, 14.425], [-6.637, 10.572, 14.96], [0.565, 3.24, 14.82], [-4.344, 8.091, 15.178], [-1.994, 5.834, 15.079], [-9.079, 12.951, 15.227], [-6.964, 7.81, 15.92], [0.317, 0.6, 15.817], [-2.057, 3.084, 15.811], [-9.391, 10.351, 16.05], [-4.614, 5.512, 16.014], [-5.394, 11.687, 16.711], [-7.912, 14.324, 16.826], [1.781, 4.634, 16.588], [-0.464, 6.966, 16.489], [-3.116, 9.435, 16.754], [-7.462, 9.73, 17.29], [-9.899, 12.301, 17.375], [-0.152, 2.552, 17.08], [-2.557, 5.025, 17.258], [-5.071, 7.407, 17.413], [-7.322, 12.342, 18.073], [2.186, 2.755, 18.1], [-0.113, 5.042, 17.969], [-2.44, 7.487, 18.008], [-5.042, 9.815, 18.132], [-4.744, 12.628, 18.973], [-7.241, 15.068, 19.026], [2.545, 5.338, 18.756], [0.219, 7.658, 18.814], [-2.276, 10.086, 18.985], [-8.671, 11.163, 19.806], [0.828, 1.538, 19.71], [-1.358, 3.712, 19.619], [-3.59, 6.15, 19.78], [-6.173, 8.653, 19.946], [-6.634, 13.169, 20.284], [2.808, 3.548, 20.43], [0.658, 5.703, 20.211], [-1.596, 8.193, 20.176], [-4.187, 10.68, 20.245]]}}], "notes_on_the_results": {"notes": ["in cells 1, 2 and 3 the two interfaces together are rich in the semiconductor's anions, as the search could choose among a face's endings and add atoms; a real contact with fewer to draw on could have another barrier", "at hole barriers under 0.21 eV the Fermi level is inside r²SCAN's own valence band, whose holes may hold the barrier up", "the search could add or remove atoms at the chemical potentials given, as if from a reservoir, and the interface energy includes what that gained; had the two crystals been their only source, with pure elements left over, the same cells would give 2.52 J/m², or less if those elements reacted in turn", "the learned potential has this contact's own cell up to 5% from r²SCAN's, so its choice of cells, and the strain energy that the interface energy rests on, are less sure", "the calculated gap is 0.2 to 0.4 eV narrower than the measured one"]}, "run_times": ["structure search with the learned potential PET-MAD, 4 runs (157 to 186 atoms): 586 to 778 s each on 16 vCPUs (AMD EPYC, Intel Xeon).", "r²SCAN relaxation in our DFT code, 3 runs (157 to 183 atoms): 304 to 426 s each on 16 vCPUs (AMD EPYC).", "r²SCAN single point in our DFT code (159 atoms): 371 s on 60 vCPUs (AMD EPYC).", "r²SCAN single point in our DFT code, 2 runs (157 to 183 atoms): 156 to 292 s each on 60 vCPUs (AMD EPYC)."]}